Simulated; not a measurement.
{"material": "monolayer BiOCl on Au(111)", "family": "contacts to monolayer semiconductors", "design": {"channel": "BiOCl", "contact": "Au", "face": null}, "system": "monolayer BiOCl on Au(111)", "channel": "BiOCl", "contact": "Au", "contact_structure": "fcc", "contact_face": "(111)", "method": "One unstrained sheet on a slab of the contact, relaxed in r²SCAN+rVV10 by our DFT code, with 0.1 eV of Gaussian smearing, from a structure that the learned potential PET-MAD had chosen and relaxed. The Fermi level and the electrostatic potential are from r²SCAN+rVV10 single points in our DFT code. The work of separation is from r²SCAN+rVV10 single points on the whole and its two parts, in our DFT code. The free sheet's HSE06 band edges, from our DFT code, with spin–orbit shifts from HSE06 runs with and without the coupling in our DFT code, are placed by the electrostatic potential at the sheet's innermost atoms. The values are the cells' weighted mean. The check against measurements used spin–orbit shifts from r²SCAN+rVV10 in VASP, and wasn't repeated with the shifts that are used here.", "check_against_measurements": {"summary": "Against published spectra of 18 monolayers on clean conductors (such as those of Bruix et al.), hole barriers were 0.20 eV off (root mean square, and 0.64 at worst), and the change from one channel to another 0.13 eV off, while three monolayer transistors' electron barriers (Xing et al. and Liu et al.) were 0.16 to 0.63 eV under the calculated ones. The change from one contact to another is much less sure: in those spectra it was 0.23 eV off, no better than predicting no change (0.20), and in devices, mostly of thicker flakes that were calculated as one sheet, it was 0.34 eV off against 0.42, a gain that rests on one laboratory's series, with only 5 of 14 large calculated changes measured at half their size or more. One more measured contact gave no result, as its relaxation didn't settle. A later comparison, with one spectrum each of MoSSe, WSSe, PtTe₂, phosphorene, arsenene and PbI₂ (such as that of Sakano et al.), was worse: their hole barriers were 0.38 eV off (0.73 for phosphorene), and a change of channel 0.41 eV, against 0.73 for predicting none. Beyond those, only the dichalcogenides of Mo and W, PtSe₂, InSe and GaSe were compared. The other properties, the metallic compounds and most of the other contacts weren't.", "properties": {"electron barrier": {"bar": "missed, with an error of 0.23 eV in a change of contact in spectra, against 0.20 for predicting no change, though it met the bar in devices and, over all the spectra, for a change of channel", "least_change_taken_as_resolved": "0.45 eV"}, "hole barrier": {"bar": "missed, with an error of 0.23 eV in a change of contact in spectra, against 0.20 for predicting no change, though it met the bar in devices and, over all the spectra, for a change of channel", "least_change_taken_as_resolved": "0.45 eV"}}, "failed": {"a barrier's change between two contacts, against spectra": "an error in a change of 0.23 eV, against a bar of 0.40 and 0.20 for predicting no change, though it beat that against devices"}}, "limits": "This is an ideal, clean and static contact to an undoped sheet, unlike a metal that is evaporated straight onto one. The free sheet's edges are moved rigidly, which leaves out the contact's screening of the gap and the mixing of their states. Barriers read from transistors can be far lower. Only pure Fe, Co and Ni have spin, and no charge density wave is looked for, though a contact's free top layer can relax into one. The sheet can shift one thin slab's work function by up to about 0.3 eV.", "definitions": "The electron barrier is the sheet's conduction edge less the Fermi level, and the hole barrier the Fermi level less its valence edge. The spacing is between the two facing planes of atoms. The work of separation parts the two without letting either relax.", "free_sheet": {"structure": "matlockite type", "lattice_A": [3.851, 3.851], "ionisation_energy_eV": 8.152, "electron_affinity_eV": 4.731}, "values": {"electron_barrier_eV": 0.02, "hole_barrier_eV": 3.401, "work_function_of_slab_underside_eV": 5.259, "vacuum_level_change_on_adding_sheet_eV": -0.476, "rigid_work_of_separation_J_per_m2": 0.376, "spacing_between_outer_planes_A": 3.052}, "cells": [{"contact_thickness": "4 planes", "contact_strains": [0.0446, -0.0245], "area_A2": 89.0, "weight": 0.5, "values": {"electron_barrier_eV": 0.026, "hole_barrier_eV": 3.396, "work_function_of_slab_underside_eV": 5.266, "vacuum_level_change_on_adding_sheet_eV": -0.477, "rigid_work_of_separation_J_per_m2": 0.374, "spacing_between_outer_planes_A": 3.057}, "largest_force_eV_per_A": 0.019, "structure_from_learned_potential": {"cell_A": [[3.851, 7.703, 0.0], [-7.703, 7.703, 0.0], [0.0, 0.0, 29.56]], "symbols": ["Bi", "Cl", "Bi", "O", "O", "Cl", "Bi", "Cl", "Bi", "O", "O", "Cl", "Bi", "Cl", "Bi", "O", "O", "Cl", "Bi", "Cl", "Bi", "O", "O", "Cl", "Bi", "Cl", "Bi", "O", "O", "Cl", "Bi", "Cl", "Bi", "O", "O", "Cl", "Au", "Au", "Au", "Au", "Au", "Au", "Au", "Au", "Au", "Au", "Au", "Au", "Au", "Au", "Au", "Au", "Au", "Au", "Au", "Au", "Au", "Au", "Au", "Au", "Au", "Au", "Au", "Au", "Au", "Au", "Au", "Au", "Au", "Au", "Au", "Au", "Au", "Au", "Au", "Au", "Au", "Au", "Au", "Au", "Au", "Au", "Au", "Au"], "positions_A": [[-2.388, 10.828, 21.162], [-0.463, 12.754, 22.558], [-0.468, 12.755, 18.634], [-2.389, 12.755, 19.884], [-0.464, 10.831, 19.884], [-2.39, 10.828, 17.189], [-2.39, 14.683, 21.164], [-0.462, 16.606, 22.559], [-0.466, 16.606, 18.635], [-2.388, 16.608, 19.889], [-0.463, 14.68, 19.887], [-2.387, 14.684, 17.189], [-2.389, 18.533, 21.164], [-0.462, 20.458, 22.558], [-0.462, 20.458, 18.634], [-2.389, 20.458, 19.886], [-0.464, 18.534, 19.886], [-2.392, 18.519, 17.185], [1.463, 6.98, 21.162], [3.389, 8.902, 22.56], [3.386, 8.905, 18.63], [1.462, 8.904, 19.886], [3.388, 6.977, 19.886], [1.456, 6.989, 17.187], [1.46, 10.828, 21.162], [3.389, 12.755, 22.558], [3.386, 12.754, 18.638], [1.463, 12.756, 19.886], [3.389, 10.83, 19.887], [1.471, 10.82, 17.185], [1.462, 14.681, 21.163], [3.389, 16.608, 22.56], [3.386, 16.602, 18.626], [1.463, 16.606, 19.888], [3.388, 14.682, 19.886], [1.471, 14.69, 17.185], [-2.282, 12.815, 14.213], [-0.67, 10.242, 14.199], [0.922, 7.69, 14.211], [2.545, 5.112, 14.197], [-3.569, 10.239, 14.204], [-1.951, 7.689, 14.211], [-0.361, 5.116, 14.186], [1.25, 2.535, 14.2], [-4.841, 7.685, 14.203], [-3.261, 5.116, 14.198], [-1.625, 2.534, 14.208], [-0.04, -0.018, 14.201], [-4.707, 5.991, 11.801], [-3.103, 3.424, 11.801], [2.354, 8.559, 11.801], [-3.744, 13.694, 11.801], [-2.14, 11.126, 11.801], [-0.535, 8.559, 11.801], [1.07, 5.991, 11.801], [-5.028, 11.126, 11.801], [-3.424, 8.559, 11.801], [-1.819, 5.991, 11.801], [-0.214, 3.424, 11.801], [-6.312, 8.559, 11.801], [-3.316, 6.847, 9.42], [-1.712, 4.279, 9.42], [-0.107, 1.712, 9.42], [-6.205, 6.847, 9.42], [-0.749, 11.982, 9.42], [0.856, 9.415, 9.42], [2.461, 6.847, 9.42], [-3.638, 11.982, 9.42], [-2.033, 9.415, 9.42], [-0.428, 6.847, 9.42], [1.177, 4.279, 9.42], [-4.921, 9.415, 9.42], [-1.926, 7.703, 7.0], [-0.321, 5.135, 7.0], [1.284, 2.568, 7.0], [-4.814, 7.703, 7.0], [-3.21, 5.135, 7.0], [-1.605, 2.568, 7.0], [0.0, 0.0, 7.0], [-2.247, 12.838, 7.0], [-0.642, 10.271, 7.0], [0.963, 7.703, 7.0], [2.568, 5.135, 7.0], [-3.53, 10.271, 7.0]]}, "structure_after_dft": {"cell_A": [[3.851, 7.703, 0.0], [-7.703, 7.703, 0.0], [0.0, 0.0, 29.56]], "symbols": ["Bi", "Cl", "Bi", "O", "O", "Cl", "Bi", "Cl", "Bi", "O", "O", "Cl", "Bi", "Cl", "Bi", "O", "O", "Cl", "Bi", "Cl", "Bi", "O", "O", "Cl", "Bi", "Cl", "Bi", "O", "O", "Cl", "Bi", "Cl", "Bi", "O", "O", "Cl", "Au", "Au", "Au", "Au", "Au", "Au", "Au", "Au", "Au", "Au", "Au", "Au", "Au", "Au", "Au", "Au", "Au", "Au", "Au", "Au", "Au", "Au", "Au", "Au", "Au", "Au", "Au", "Au", "Au", "Au", "Au", "Au", "Au", "Au", "Au", "Au", "Au", "Au", "Au", "Au", "Au", "Au", "Au", "Au", "Au", "Au", "Au", "Au"], "positions_A": [[-2.391, 10.828, 21.099], [-0.466, 12.754, 22.484], [-0.467, 12.754, 18.567], [-2.391, 12.754, 19.831], [-0.465, 10.83, 19.833], [-2.394, 10.827, 17.208], [-2.391, 14.681, 21.099], [-0.466, 16.606, 22.485], [-0.465, 16.606, 18.568], [-2.391, 16.606, 19.835], [-0.465, 14.678, 19.833], [-2.39, 14.682, 17.211], [-2.392, 18.532, 21.098], [-0.465, 20.458, 22.484], [-0.463, 20.458, 18.566], [-2.392, 20.457, 19.83], [-0.466, 18.533, 19.832], [-2.394, 18.523, 17.204], [1.46, 6.976, 21.098], [3.386, 8.902, 22.484], [3.386, 8.903, 18.567], [1.46, 8.903, 19.834], [3.386, 6.976, 19.833], [1.454, 6.985, 17.205], [1.46, 10.829, 21.098], [3.386, 12.754, 22.485], [3.385, 12.754, 18.565], [1.461, 12.754, 19.83], [3.386, 10.829, 19.832], [1.467, 10.822, 17.205], [1.46, 14.679, 21.099], [3.386, 16.606, 22.484], [3.386, 16.605, 18.567], [1.46, 16.606, 19.835], [3.386, 14.68, 19.832], [1.465, 14.687, 17.205], [-2.293, 12.814, 14.146], [-0.679, 10.238, 14.149], [0.907, 7.683, 14.148], [2.534, 5.11, 14.151], [-3.583, 10.239, 14.148], [-1.967, 7.682, 14.148], [-0.371, 5.11, 14.153], [1.239, 2.538, 14.146], [-4.853, 7.679, 14.15], [-3.272, 5.11, 14.15], [-1.635, 2.538, 14.148], [-0.055, -0.022, 14.15], [-4.707, 5.991, 11.803], [-3.103, 3.424, 11.803], [2.354, 8.559, 11.803], [-3.744, 13.694, 11.803], [-2.14, 11.126, 11.803], [-0.535, 8.559, 11.803], [1.07, 5.991, 11.803], [-5.028, 11.126, 11.803], [-3.424, 8.559, 11.803], [-1.819, 5.991, 11.803], [-0.214, 3.424, 11.803], [-6.312, 8.559, 11.803], [-3.316, 6.847, 9.476], [-1.712, 4.279, 9.476], [-0.107, 1.712, 9.476], [-6.205, 6.847, 9.476], [-0.749, 11.982, 9.476], [0.856, 9.415, 9.476], [2.461, 6.847, 9.476], [-3.638, 11.982, 9.476], [-2.033, 9.415, 9.476], [-0.428, 6.847, 9.476], [1.177, 4.279, 9.476], [-4.921, 9.415, 9.476], [-1.926, 7.703, 7.121], [-0.321, 5.135, 7.121], [1.284, 2.568, 7.121], [-4.814, 7.703, 7.121], [-3.21, 5.135, 7.121], [-1.605, 2.568, 7.121], [0.0, 0.0, 7.121], [-2.247, 12.838, 7.121], [-0.642, 10.271, 7.121], [0.963, 7.703, 7.121], [2.568, 5.135, 7.121], [-3.53, 10.271, 7.121]]}}, {"contact_thickness": "5 planes", "contact_strains": [0.0446, -0.0245], "area_A2": 89.0, "weight": 0.5, "values": {"electron_barrier_eV": 0.015, "hole_barrier_eV": 3.407, "work_function_of_slab_underside_eV": 5.252, "vacuum_level_change_on_adding_sheet_eV": -0.474, "rigid_work_of_separation_J_per_m2": 0.379, "spacing_between_outer_planes_A": 3.046}, "largest_force_eV_per_A": 0.013, "structure_from_learned_potential": {"cell_A": [[3.851, 7.703, 0.0], [-7.703, 7.703, 0.0], [0.0, 0.0, 31.951]], "symbols": ["Bi", "Cl", "Bi", "O", "O", "Cl", "Bi", "Cl", "Bi", "O", "O", "Cl", "Bi", "Cl", "Bi", "O", "O", "Cl", "Bi", "Cl", "Bi", "O", "O", "Cl", "Bi", "Cl", "Bi", "O", "O", "Cl", "Bi", "Cl", "Bi", "O", "O", "Cl", "Au", "Au", "Au", "Au", "Au", "Au", "Au", "Au", "Au", "Au", "Au", "Au", "Au", "Au", "Au", "Au", "Au", "Au", "Au", "Au", "Au", "Au", "Au", "Au", "Au", "Au", "Au", "Au", "Au", "Au", "Au", "Au", "Au", "Au", "Au", "Au", "Au", "Au", "Au", "Au", "Au", "Au", "Au", "Au", "Au", "Au", "Au", "Au", "Au", "Au", "Au", "Au", "Au", "Au", "Au", "Au", "Au", "Au", "Au", "Au"], "positions_A": [[-2.387, 10.83, 23.552], [-0.461, 12.756, 24.949], [-0.467, 12.757, 21.023], [-2.388, 12.757, 22.274], [-0.462, 10.833, 22.274], [-2.388, 10.83, 19.582], [-2.389, 14.685, 23.554], [-0.461, 16.608, 24.951], [-0.465, 16.608, 21.025], [-2.387, 16.61, 22.279], [-0.462, 14.681, 22.276], [-2.386, 14.685, 19.582], [-2.388, 18.535, 23.555], [-0.461, 20.46, 24.95], [-0.462, 20.46, 21.024], [-2.388, 20.46, 22.277], [-0.462, 18.536, 22.276], [-2.39, 18.52, 19.579], [1.464, 6.982, 23.552], [3.39, 8.904, 24.951], [3.387, 8.907, 21.02], [1.463, 8.906, 22.276], [3.389, 6.979, 22.276], [1.458, 6.99, 19.58], [1.461, 10.83, 23.552], [3.39, 12.757, 24.95], [3.387, 12.756, 21.028], [1.464, 12.757, 22.276], [3.39, 10.832, 22.278], [1.472, 10.823, 19.578], [1.463, 14.683, 23.553], [3.39, 16.61, 24.951], [3.387, 16.605, 21.016], [1.464, 16.608, 22.277], [3.389, 14.683, 22.276], [1.473, 14.692, 19.578], [-2.284, 12.813, 16.602], [-0.673, 10.24, 16.592], [0.919, 7.688, 16.601], [2.542, 5.111, 16.588], [-3.571, 10.236, 16.596], [-1.953, 7.688, 16.601], [-0.365, 5.114, 16.578], [1.249, 2.532, 16.589], [-4.843, 7.683, 16.594], [-3.264, 5.113, 16.589], [-1.627, 2.532, 16.598], [-0.042, -0.02, 16.593], [-4.707, 5.991, 14.187], [-3.103, 3.424, 14.187], [2.354, 8.559, 14.187], [-3.744, 13.694, 14.187], [-2.14, 11.126, 14.187], [-0.535, 8.559, 14.187], [1.07, 5.991, 14.187], [-5.028, 11.126, 14.187], [-3.424, 8.559, 14.187], [-1.819, 5.991, 14.187], [-0.214, 3.424, 14.187], [-6.312, 8.559, 14.187], [-3.316, 6.847, 11.807], [-1.712, 4.279, 11.807], [-0.107, 1.712, 11.807], [-6.205, 6.847, 11.807], [-0.749, 11.982, 11.807], [0.856, 9.415, 11.807], [2.461, 6.847, 11.807], [-3.638, 11.982, 11.807], [-2.033, 9.415, 11.807], [-0.428, 6.847, 11.807], [1.177, 4.279, 11.807], [-4.921, 9.415, 11.807], [-1.926, 7.703, 9.425], [-0.321, 5.135, 9.425], [1.284, 2.568, 9.425], [-4.814, 7.703, 9.425], [-3.21, 5.135, 9.425], [-1.605, 2.568, 9.425], [0.0, 0.0, 9.425], [-2.247, 12.838, 9.425], [-0.642, 10.271, 9.425], [0.963, 7.703, 9.425], [2.568, 5.135, 9.425], [-3.53, 10.271, 9.425], [-0.535, 8.559, 7.0], [1.07, 5.991, 7.0], [-5.028, 11.126, 7.0], [-3.424, 8.559, 7.0], [-1.819, 5.991, 7.0], [-0.214, 3.424, 7.0], [-6.312, 8.559, 7.0], [-4.707, 5.991, 7.0], [-3.103, 3.424, 7.0], [2.354, 8.559, 7.0], [-3.744, 13.694, 7.0], [-2.14, 11.126, 7.0]]}, "structure_after_dft": {"cell_A": [[3.851, 7.703, 0.0], [-7.703, 7.703, 0.0], [0.0, 0.0, 31.951]], "symbols": ["Bi", "Cl", "Bi", "O", "O", "Cl", "Bi", "Cl", "Bi", "O", "O", "Cl", "Bi", "Cl", "Bi", "O", "O", "Cl", "Bi", "Cl", "Bi", "O", "O", "Cl", "Bi", "Cl", "Bi", "O", "O", "Cl", "Bi", "Cl", "Bi", "O", "O", "Cl", "Au", "Au", "Au", "Au", "Au", "Au", "Au", "Au", "Au", "Au", "Au", "Au", "Au", "Au", "Au", "Au", "Au", "Au", "Au", "Au", "Au", "Au", "Au", "Au", "Au", "Au", "Au", "Au", "Au", "Au", "Au", "Au", "Au", "Au", "Au", "Au", "Au", "Au", "Au", "Au", "Au", "Au", "Au", "Au", "Au", "Au", "Au", "Au", "Au", "Au", "Au", "Au", "Au", "Au", "Au", "Au", "Au", "Au", "Au", "Au"], "positions_A": [[-2.389, 10.831, 23.467], [-0.464, 12.757, 24.854], [-0.465, 12.758, 20.936], [-2.389, 12.758, 22.199], [-0.463, 10.833, 22.201], [-2.392, 10.831, 19.575], [-2.389, 14.684, 23.467], [-0.464, 16.609, 24.854], [-0.463, 16.609, 20.937], [-2.389, 16.609, 22.203], [-0.463, 14.682, 22.201], [-2.388, 14.685, 19.577], [-2.39, 18.536, 23.467], [-0.463, 20.461, 24.854], [-0.461, 20.461, 20.935], [-2.39, 20.46, 22.198], [-0.464, 18.536, 22.201], [-2.392, 18.526, 19.57], [1.462, 6.98, 23.467], [3.388, 8.905, 24.854], [3.388, 8.906, 20.936], [1.462, 8.906, 22.203], [3.388, 6.979, 22.201], [1.456, 6.988, 19.572], [1.462, 10.832, 23.467], [3.388, 12.757, 24.854], [3.388, 12.758, 20.934], [1.463, 12.758, 22.199], [3.388, 10.832, 22.201], [1.469, 10.826, 19.572], [1.462, 14.683, 23.467], [3.388, 16.61, 24.854], [3.388, 16.608, 20.937], [1.462, 16.609, 22.203], [3.388, 14.683, 22.201], [1.467, 14.69, 19.571], [-2.319, 12.806, 16.525], [-0.702, 10.23, 16.527], [0.878, 7.676, 16.526], [2.509, 5.1, 16.528], [-3.607, 10.23, 16.526], [-1.995, 7.677, 16.527], [-0.395, 5.101, 16.528], [1.214, 2.526, 16.525], [-4.88, 7.672, 16.529], [-3.297, 5.103, 16.526], [-1.659, 2.527, 16.526], [-0.082, -0.031, 16.528], [-4.707, 5.991, 14.171], [-3.103, 3.424, 14.171], [2.354, 8.559, 14.171], [-3.744, 13.694, 14.171], [-2.14, 11.126, 14.171], [-0.535, 8.559, 14.171], [1.07, 5.991, 14.171], [-5.028, 11.126, 14.171], [-3.424, 8.559, 14.171], [-1.819, 5.991, 14.171], [-0.214, 3.424, 14.171], [-6.312, 8.559, 14.171], [-3.316, 6.847, 11.844], [-1.712, 4.279, 11.844], [-0.107, 1.712, 11.844], [-6.205, 6.847, 11.844], [-0.749, 11.982, 11.844], [0.856, 9.415, 11.844], [2.461, 6.847, 11.844], [-3.638, 11.982, 11.844], [-2.033, 9.415, 11.844], [-0.428, 6.847, 11.844], [1.177, 4.279, 11.844], [-4.921, 9.415, 11.844], [-1.926, 7.703, 9.516], [-0.321, 5.135, 9.516], [1.284, 2.568, 9.516], [-4.814, 7.703, 9.516], [-3.21, 5.135, 9.516], [-1.605, 2.568, 9.516], [0.0, 0.0, 9.516], [-2.247, 12.838, 9.516], [-0.642, 10.271, 9.516], [0.963, 7.703, 9.516], [2.568, 5.135, 9.516], [-3.53, 10.271, 9.516], [-0.535, 8.559, 7.153], [1.07, 5.991, 7.153], [-5.028, 11.126, 7.153], [-3.424, 8.559, 7.153], [-1.819, 5.991, 7.153], [-0.214, 3.424, 7.153], [-6.312, 8.559, 7.153], [-4.707, 5.991, 7.153], [-3.103, 3.424, 7.153], [2.354, 8.559, 7.153], [-3.744, 13.694, 7.153], [-2.14, 11.126, 7.153]]}}], "run_times": ["starting structure from the learned potential PET-MAD, 2 runs (84 to 96 atoms): 30 to 34 s each on 16 vCPUs (AMD EPYC).", "r²SCAN+rVV10 relaxation in our DFT code (84 atoms): 738 s on 16 vCPUs (AMD EPYC).", "r²SCAN+rVV10 single point in our DFT code, 2 runs (84 to 96 atoms): 129 to 144 s each on 60 vCPUs (AMD EPYC).", "r²SCAN+rVV10 single points on the whole and its two parts in our DFT code (84 atoms): 184 s on 16 vCPUs (AMD EPYC).", "r²SCAN+rVV10 relaxation in our DFT code (96 atoms): 568 s on 60 vCPUs (Intel Xeon).", "r²SCAN+rVV10 single points on the whole and its two parts in our DFT code (96 atoms): 153 s on 60 vCPUs (AMD EPYC).", "HSE06 run on the free sheet of BiOCl for its spin–orbit shifts, without the coupling, started from r²SCAN, in our DFT code (6 atoms): 737 s on 16 vCPUs (Intel Xeon).", "HSE06 run on the free sheet of BiOCl for its spin–orbit shifts, with the coupling, started from r²SCAN, in our DFT code (6 atoms): 1,462 s on 16 vCPUs (Intel Xeon)."]}